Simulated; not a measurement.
{"formula": "CsTl2AcI6", "space_group": "R3", "property": "orbital make-up of the electronic states", "method": {"name": "r²SCAN+rVV10, with Löwdin's projections of the states", "program": "our DFT code", "known_error": "In our tests on 61 crystals, our DFT code and VASP agreed within 0.05 eV on a centre and 1 point on a share nine times in ten, but another choice of orbitals often changes a share by 10 to 60% of itself, and typically moves a centre by 0.1 eV, or by 0.3 for an early metal's d and 0.7 for a metal's p."}, "notes": ["Our DFT code projects the states on free atoms' orbitals, made orthogonal by Löwdin's method, and our own script averages over energy, so counts and shares are approximate.", "A shell's centre is the mean energy of the middle 80% of its filled states, over all its element's atoms, and its marks are the means around their 10% and 90% points. Its count includes its share of the bonds, so a formally empty shell has one too.", "Energies are from the valence-band top, and states are counted down to −12 eV, or −17 for Cs 5p, Tl 6s, Tl 6p, Ac 6d and I 5p. A shell may have gaps between its marks, so its centre is a mean and needn't be a level. Weight in a distant band can pull a mark far out, and the centre too.", "The shares of the highest filled and the lowest empty state are means over any states that are degenerate with them. Those within 0.3 eV can differ, since a flatter band nearby can outweigh that state.", "The rest of the states lies in shells that aren't named, such as most elements' outer s, or in no orbital, as between the atoms. Most metals' empty p shells aren't projected on, so their neighbours' counts and shares take in part of that weight.", "The empty d shell of Cs isn't projected on, so the other atoms' shares take in part of that weight.", "The d shell of Ac is wide enough to take in part of the neighbours' states, so its weight in the filled states can be too high.", "The f shell of Ac is empty in the free atom, so its count is mixed in from other states, and its weight in the filled states depends much on the projection.", "These states are calculated without spin–orbit coupling, which would split Cs 5p, I 5p and Tl 6p.", "The remaining notes are on the crystal's structure and ground state.", "Without spin–orbit coupling, the gap in r²SCAN+rVV10 of a halide of Tl or Pb is typically about 10% too narrow.", "With spin–orbit coupling a gap in r²SCAN+rVV10 is usually too narrow, so it needn't be nearer the real one than the gap without."], "structure": {"cell": {"a": 8.821, "c": 22.734}, "sites": [["Cs", "3a", 0, 0, 0], ["Tl", "3a", 0, 0, 0.2043], ["Tl", "3a", 0, 0, 0.7268], ["Ac", "3a", 0, 0, 0.5272], ["I", "9b", 0.0375, 0.3419, 0.1165], ["I", "9b", 0.0849, 0.7287, 0.2871]], "relaxed_in": "r²SCAN+rVV10", "starting_structure": "a calculated one from the Alexandria database"}, "values": {"filled_shells": {"Cs 5p": {"electrons_per_atom": 6.0, "centre_eV": -7.74, "lower_mark_eV": -7.8, "upper_mark_eV": -7.7}, "Tl 6s": {"electrons_per_atom": 2.0, "centre_eV": -3.9, "lower_mark_eV": -4.9, "upper_mark_eV": -0.4}, "Tl 6p": {"electrons_per_atom": 0.9, "centre_eV": null, "lower_mark_eV": null, "upper_mark_eV": -1.2}, "Ac 6d": {"electrons_per_atom": 1.7, "centre_eV": null, "lower_mark_eV": null, "upper_mark_eV": -1.1}, "Ac 5f": {"electrons_per_atom": 0.5, "centre_eV": -2.31, "lower_mark_eV": -10.9, "upper_mark_eV": -0.6}, "I 5p": {"electrons_per_atom": 5.3, "centre_eV": -1.47, "lower_mark_eV": -2.5, "upper_mark_eV": -0.7}}, "shares_within_0.3_eV_of_the_valence_band_top_percent": {"I 5p": 68, "Tl 6s": 25, "Ac 6d": 3, "Ac 5f": 2, "Tl 6p": 1, "the rest": 1}, "shares_within_0.3_eV_of_the_conduction_band_bottom_percent": {"Tl 6p": 42, "Ac 6d": 39, "I 5p": 6, "Ac 5f": 1, "the rest": 11}, "shares_of_the_highest_filled_state_percent": {"I 5p": 65, "Tl 6s": 29, "Ac 6d": 3, "Ac 5f": 1, "Tl 6p": 1, "the rest": 1}, "shares_of_the_lowest_empty_state_percent": {"Tl 6p": 50, "Ac 6d": 33, "I 5p": 4, "Ac 5f": 1, "the rest": 13}}, "ground_state": {"method": "r²SCAN+rVV10", "program": "our DFT code", "energy_above_hull_meV_per_atom": 81, "magnetic_order": "none"}, "notes_on_the_results": {"notes": ["Part of Tl 6p lies far down, among the s bands, which pull its lower mark down to −11.7 eV, and can pull its centre too, which comes out at −3.33 eV, so neither is given as a value.", "Part of Ac 6d lies far down, among the s bands, which pull its lower mark down to −11.7 eV, and can pull its centre too, which comes out at −3.05 eV, so neither is given as a value.", "The highest energy at which Cs 5p holds most of the states is −7.71 eV, and the next band begins 2.60 eV above that."]}, "run_times": {"this_property": ["Our DFT code, r²SCAN+rVV10 single point with density of states (10 atoms, 4×4×4 k-mesh, 8×8×8 k-mesh for the density of states): 43 s on 16 vCPUs (AMD EPYC)."]}}